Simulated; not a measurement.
{"formula": "CaScSe2", "space_group": "P4/nmm", "property": "plasma frequency and Fermi velocity", "method": {"name": "r²SCAN", "program": "The DFT code and BoltzTraP2 26.3.1", "known_error": "In our tests on 28 metals, its plasma frequencies missed the measured ones by 13% in the median and were mostly too high, most of all in the magnets Fe and FeSn, at 1.7 and 2.6 times the measured."}, "notes": ["BoltzTraP2 interpolated the bands from 1800 irreducible k-points. The sums over the Fermi surface are at 300 K, without spin–orbit coupling. The plasma frequency is Drude's, unscreened. All electrons are taken to have one mean free path λ, which isn't calculated. Correlations that make electrons heavier are left out."], "structure": {"origin_choice": 2, "cell": {"a": 4.016, "c": 11.398}, "sites": [["Ca", "2c", 0.25, 0.25, 0.1285], ["Sc", "2c", 0.25, 0.25, 0.6165], ["Se", "2c", 0.25, 0.25, 0.3808], ["Se", "2c", 0.25, 0.25, 0.8652]], "relaxed_in": "r²SCAN", "starting_structure": "a calculated one from the Open Quantum Materials Database"}, "values": {"plasma_frequency_eV": 3.19, "rms_fermi_velocity_1e5_m_per_s": 5.08, "resistivity_times_mean_free_path_1e-16_ohm_m2": 25.7, "lowest_plasma_frequency_eV": 0.82, "highest_plasma_frequency_eV": 3.86, "resistivity_times_mean_free_path_along_best_axis_1e-16_ohm_m2": 17.8, "resistivity_times_mean_free_path_along_worst_axis_1e-16_ohm_m2": 231}, "ground_state": {"method": "r²SCAN", "program": "dft", "energy_above_hull_meV_per_atom": 66, "magnetic_order": "none"}, "notes_on_the_results": {"notes": ["The plasma frequency is 3.86 eV in the ab plane and 0.82 along c, with a root mean square of 3.19. On their own k-mesh, these sums have 0.35 states per eV and atom at the Fermi level.", "The resistivity times λ is 17.8 × 10⁻¹⁶ Ω m² in the ab plane and 231 along c, with a harmonic mean of 25.7."]}, "run_times": {"this_property": ["r²SCAN single point with band energies, 2 runs (8 atoms, 256 k-points): 22 s (bands at 115 k-points) and 23 s (bands at 50 k-points) on 4 vCPUs (Intel Xeon).", "r²SCAN single point with band energies, 7 runs (8 atoms, 256 k-points): from 9 s (bands at 320 k-points) to 35 s (bands at 1,800 k-points) on 16 vCPUs, summing to 2.2 min.", "BoltzTraP2, band interpolation and Boltzmann transport, 5 runs (8 atoms, 6 bands): from 4 s (115 irreducible k-points) to 28 s (1,800 irreducible k-points) on 4 vCPUs, summing to 50 s.", "Together these used 41 vCPU-minutes."]}}